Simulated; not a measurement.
{"formula": "CuInW2O8", "space_group": "C2/c", "property": "electric field gradients and quadrupole couplings", "method": {"name": "r²SCAN", "program": "dft", "known_error": "In our tests on 74 crystals, 83 quadrupole couplings of various elements lay typically 10% from the measured ones, and within 25% four times in five, though small ones can be far off."}, "notes": ["The gradients are for atoms at rest. Vzz is the tensor's principal value of largest size. A coupling is the size of eQVzz/h, for the isotope's tabulated quadrupole moment Q (Stone, IAEA, INDC(NDS)-0833, 2021). A site's number counts its element's sites in the structure's order.", "Spin–orbit coupling is left out, which can move the gradients at and beside In and W. In our tests it moved some heavy elements' by next to nothing, and Bi's in Bi₂Se₃ by over half.", "We haven't compared a gradient at W with measurement, so the known error doesn't cover it.", "The remaining notes are on the crystal's structure and ground state.", "r²SCAN puts Cu's and Ag's filled d levels too high, so such a compound's gap is typically 0.8 to 1.5 eV too narrow, and can close."], "caution": "Some of these results are doubtful; see the notes after them.", "structure": {"cell": {"a": 9.583, "b": 11.667, "c": 4.97, "beta": 91.46}, "sites": [["Cu", "4e", 0, 0.1554, 0.25], ["In", "4e", 0, 0.6619, 0.25], ["W", "8f", 0.2412, 0.0883, 0.7474], ["O", "8f", 0.1187, 0.1877, 0.5963], ["O", "8f", 0.1292, 0.3178, 0.1024], ["O", "8f", 0.1454, 0.4474, 0.5618], ["O", "8f", 0.1419, 0.0502, 0.0563]], "relaxed_in": "r²SCAN", "starting_structure": "a measured one from the Crystallography Open Database"}, "values": {"sites": {"Cu": {"Vzz_1e21_V_per_m2": 0.8, "asymmetry": 0.89, "Vzz_axis": "along b", "isotope": "63Cu", "quadrupole_coupling_size_MHz": 4.25, "highest_NQR_line_MHz": 2.39}, "In": {"Vzz_1e21_V_per_m2": 4.53, "asymmetry": 0.36, "isotope": "115In", "quadrupole_coupling_size_MHz": 84.6, "highest_NQR_line_MHz": 13.9}, "W": {"Vzz_1e21_V_per_m2": 16.7, "asymmetry": 0.42}, "O1": {"Vzz_1e21_V_per_m2": -2.69, "asymmetry": 0.54, "isotope": "17O", "quadrupole_coupling_size_MHz": 1.66, "highest_NQR_line_MHz": 0.475}, "O2": {"Vzz_1e21_V_per_m2": 2.74, "asymmetry": 0.81, "isotope": "17O", "quadrupole_coupling_size_MHz": 1.69, "highest_NQR_line_MHz": 0.463}, "O3": {"Vzz_1e21_V_per_m2": -5.31, "asymmetry": 0.91, "isotope": "17O", "quadrupole_coupling_size_MHz": 3.29, "highest_NQR_line_MHz": 0.882}, "O4": {"Vzz_1e21_V_per_m2": -3.79, "asymmetry": 0.57, "isotope": "17O", "quadrupole_coupling_size_MHz": 2.34, "highest_NQR_line_MHz": 0.666}}}, "ground_state": {"method": "r²SCAN", "program": "dft", "energy_above_hull_meV_per_atom": 0, "magnetic_order": "none"}, "notes_on_the_results": {"notes": ["By Löwdin's projections, Cu's d orbitals hold 9.67 electrons, and dxy + dx²−y² − (dxz + dyz)/2 − dz² is −0.05, with z along the axis of Vzz. These counts move charge from anions to cations, so they compare only between sites with like neighbours, and to about 0.03 electron. A positive imbalance makes Vzz more positive, but uneven p orbitals, which aren't counted, often outweigh it.", "Where the asymmetry is near 1, Vzz's sign and axis say little."]}, "run_times": {"this_property": ["r²SCAN single point with electric field gradients (24 atoms, 144 k-points): 14 s on 16 vCPUs (AMD EPYC).", "r²SCAN single point (24 atoms, 144 k-points): 18 s on 16 vCPUs (AMD EPYC).", "Together these used 8.5 vCPU-minutes."]}}